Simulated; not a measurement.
{"formula": "Ca8GaGe2", "space_group": "C2/m", "property": "plasma frequency and Fermi velocity", "method": {"name": "r²SCAN", "program": "The DFT code and BoltzTraP2 26.3.1", "known_error": "In our tests on 28 metals, its plasma frequencies missed the measured ones by 13% in the median and were mostly too high, most of all in the magnets Fe and FeSn, at 1.7 and 2.6 times the measured."}, "notes": ["BoltzTraP2 interpolated the bands from 1332 irreducible k-points. The sums over the Fermi surface are at 300 K, without spin–orbit coupling. The plasma frequency is Drude's, unscreened. All electrons are taken to have one mean free path λ, which isn't calculated. Correlations that make electrons heavier are left out.", "These are the figures of the magnetic order that is given, and can change much with that order."], "caution": "The crystal's structure or ground state is in some doubt; see the notes after the results.", "structure": {"cell": {"a": 19.139, "b": 5.076, "c": 7.127, "beta": 103.67}, "sites": [["Ca", "4i", 0.0916, 0, 0.4426], ["Ca", "4i", 0.1637, 0, 0.9634], ["Ca", "4i", 0.2887, 0, 0.6819], ["Ca", "4i", 0.4628, 0, 0.2045], ["Ga", "2a", 0, 0, 0], ["Ge", "4i", 0.307, 0, 0.2753]], "relaxed_in": "r²SCAN", "starting_structure": "a calculated one from the Alexandria database"}, "values": {"plasma_frequency_eV": 1.69, "rms_fermi_velocity_1e5_m_per_s": 3.12, "resistivity_times_mean_free_path_1e-16_ohm_m2": 59.4, "lowest_plasma_frequency_eV": 1.12, "highest_plasma_frequency_eV": 1.97, "resistivity_times_mean_free_path_along_best_axis_1e-16_ohm_m2": 48.0, "resistivity_times_mean_free_path_along_worst_axis_1e-16_ohm_m2": 107, "spin_polarisation_of_current_percent": 41}, "ground_state": {"method": "r²SCAN", "program": "dft", "energy_above_hull_meV_per_atom": 76, "magnetic_order": "ferromagnetic"}, "notes_on_the_results": {"notes": ["The plasma frequency is 1.97 eV at 4° from c, 1.86 along b and 1.12 at 4° from the normal to the bc plane, with a root mean square of 1.69.", "The resistivity times λ is 48.0 × 10⁻¹⁶ Ω m² along b, 49.1 at 7° from the normal to the ab plane and 107 at 7° from a, with a harmonic mean of 59.4.", "The mean plasma frequency is 1.42 eV for the majority spin and 0.92 eV for the minority spin, which add in squares. In these sums the two spins have 0.28 and 0.07 states per eV and atom, with root-mean-square velocities of 2.93 and 3.82 × 10⁵ m/s. With one relaxation time, the current's spin polarisation is 41%, in favour of the majority spin.", "The remaining notes are on the crystal's structure and ground state.", "DFT often gives a metal weak moments that the real one lacks, so this one's may not be real."]}, "run_times": {"this_property": ["r²SCAN single point with band energies, 8 runs (11 atoms, 280 k-points, spin-polarised): from 40 s (bands at 69 k-points) to 83 s (bands at 666 k-points) on 16 vCPUs (AMD EPYC), summing to 7.2 min.", "BoltzTraP2, band interpolation and Boltzmann transport, 4 runs (11 atoms, 11 bands): from 3 s (69 irreducible k-points) to 9 s (1,332 irreducible k-points) on 4 vCPUs (AMD EPYC), summing to 19 s.", "Together these used 1.9 vCPU-hours."]}}